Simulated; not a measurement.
{"formula": "C15H14InNOS", "space_group": "P-1", "property": "relaxed structure and formation energy", "method": {"name": "r²SCAN+rVV10", "program": "dft", "known_error": "On molecular and organic crystals with hydrogen in our tests, none with a Hubbard U, it put 14 formation energies 0.1 eV per atom below their measured enthalpies, and made volumes 5% too small, on average. Its competing phases and elements may have used any of our builds. Put on one zero, their energies agreed within 0.13 meV per atom in nine of ten, but about one magnetic run in fifty ended in another state."}, "notes": ["The hull is built from a list of measured and predicted phases of these elements, in the same method. Most of those were relaxed by a learned potential and then loosely by DFT, which in a few left the potential's cell as it was.", "The formation energy leaves out zero-point energy, which matters with so much hydrogen.", "The cohesive energy is relative to free atoms, and not to free molecules.", "An organic compound can lie far above the hull and still keep, since its bonds change only over high barriers.", "The groups are judged by their atoms' distances, and leave out bonds to metals.", "A label such as H1 counts that element's sites, in the structure's order.", "The formation energy is relative to N₂ molecules, H₂ molecules, fcc In, graphite, O₂ molecules and orthorhombic S₈.", "Our list of phases has no other structure of this formula, so none was compared.", "In a crystal of molecules, the gap in r²SCAN+rVV10 was typically 35 to 45% narrower than by G₀W₀ in our tests."], "values": {"formation_energy_eV_per_atom": -0.075, "energy_above_hull_meV_per_atom": 206, "cohesive_energy_eV_per_atom": 4.98, "band_gap_eV": 2.3, "gap_is_direct": false, "least_direct_gap_eV": 2.32, "density_g_per_cm3": 1.86, "volume_Å3_per_atom": 10.06, "magnetic_order": "none", "covalent_groups_of_non_metals_per_formula_unit": {"C13H8NOS": 1, "CH3": 2}, "dimensions_of_bonding": 0, "is_polar": false, "nearest_neighbours_Å": {"H–C": 1.08, "N–C": 1.31, "C–O": 1.32, "C–C": 1.38, "C–S": 1.72, "In–C": 2.15}, "neighbours": {"N": "2 C at 1.31 and 1.38 Å (113° apart) and 1 In at 2.35 Å", "H1, H2, H3, H4, H5, H6, H7, H8, H9, H10, H11, H12, H13 and H14": "1 C at 1.08 to 1.09 Å", "In": "2 C at 2.15 Å, 2 O at 2.18 and 2.44 Å and 1 N at 2.35 Å [distorted InC₂O₂N trigonal bipyramid]", "C1, C2, C4, C7, C10, C13, C14 and C15": "1 H at 1.08 Å and 2 C at 1.38 to 1.41 Å (C–C–C 118 to 123°)", "C3": "1 O at 1.32 Å and 2 C at 1.41 and 1.43 Å", "C5 and C11": "3 H at 1.09 Å and 1 In at 2.15 Å", "C6": "3 C (1 at 1.41, 1 at 1.43 and 1 at 1.45 Å)", "C8": "1 N at 1.31 Å, 1 C at 1.45 Å (N–C–C 127°) and 1 S at 1.76 Å", "C9": "1 N at 1.38 Å and 2 C at 1.40 and 1.41 Å", "C12": "2 C at 1.39 and 1.41 Å (122° apart) and 1 S at 1.72 Å", "O": "1 C at 1.32 Å and 2 In at 2.18 and 2.44 Å", "S": "2 C at 1.72 and 1.76 Å (90° apart)"}, "shortest_distances_of_other_pairs_Å": {"In–In": 3.63}, "lowest_mixture_of_other_formulas": [{"formula": "CH4", "space_group": "I-43m", "share_of_atoms": 0.379, "formation_energy_eV_per_atom": -0.258, "structure_is_from": "the Materials Project"}, {"formula": "C", "share_of_atoms": 0.379}, {"formula": "NH3", "space_group": "P2_13", "share_of_atoms": 0.121, "formation_energy_eV_per_atom": -0.365, "structure_is_from": "the Materials Project"}, {"formula": "In(OH)3", "space_group": "R-3", "share_of_atoms": 0.071, "formation_energy_eV_per_atom": -1.411, "structure_is_from": "the Materials Project"}, {"formula": "In2S3", "space_group": "I4_1/amd", "share_of_atoms": 0.051, "formation_energy_eV_per_atom": -0.772, "structure_is_from": "the Materials Project"}], "energy_above_that_mixture_meV_per_atom": 206}, "structure": {"cell": {"a": 7.558, "b": 9.391, "c": 10.275, "alpha": 70.82, "beta": 88.87, "gamma": 75.09}, "sites": [["N", "2i", 0.2213, 0.0835, 0.1235], ["H", "2i", 0.0932, 0.6143, 0.4938], ["H", "2i", 0.0666, 0.1015, 0.5652], ["H", "2i", 0.1039, 0.4872, 0.3212], ["H", "2i", 0.1029, 0.8233, 0.6636], ["H", "2i", 0.1779, 0.6195, 0.6933], ["H", "2i", 0.2091, 0.9543, 0.7982], ["H", "2i", 0.2353, 0.6951, 0.818], ["H", "2i", 0.2758, 0.0687, 0.3936], ["H", "2i", 0.3825, 0.4421, 0.2196], ["H", "2i", 0.4014, 0.432, 0.0506], ["H", "2i", 0.3947, 0.407, 0.4814], ["H", "2i", 0.4563, 0.8311, 0.5738], ["H", "2i", 0.4817, 0.26, 0.1948], ["H", "2i", 0.4291, 0.4136, 0.7186], ["In", "2i", 0.1091, 0.3303, 0.1475], ["C", "2i", 0.0274, 0.682, 0.3915], ["C", "2i", 0.0337, 0.6102, 0.2935], ["C", "2i", 0.0456, 0.3096, 0.8429], ["C", "2i", 0.0622, 0.1597, 0.6409], ["C", "2i", 0.1282, 0.7078, 0.7421], ["C", "2i", 0.1361, 0.1467, 0.876], ["C", "2i", 0.1418, 0.078, 0.7725], ["C", "2i", 0.2234, 0.047, 0.0105], ["C", "2i", 0.3194, 0.9618, 0.2346], ["C", "2i", 0.3398, 0.9644, 0.3685], ["C", "2i", 0.3755, 0.3701, 0.1564], ["C", "2i", 0.402, 0.8243, 0.2052], ["C", "2i", 0.4417, 0.831, 0.4692], ["C", "2i", 0.5064, 0.6909, 0.3058], ["C", "2i", 0.4748, 0.3042, 0.5618], ["O", "2i", 0.0325, 0.388, 0.9295], ["S", "2i", 0.3505, 0.8537, 0.034]], "relaxed_in": "r²SCAN+rVV10", "before_relaxation": {"source": "a measured one from the Crystallography Open Database", "space_group": "P-1", "cell": {"a": 7.703, "b": 10, "c": 10.532, "alpha": 70.73, "beta": 87.14, "gamma": 74.28}, "sites": [["N", "2i", 0.2223, 0.0908, 0.1235], ["H", "2i", 0.0648, 0.6358, 0.4613], ["H", "2i", 0.078, 0.113, 0.5928], ["H", "2i", 0.0785, 0.5161, 0.3071], ["H", "2i", 0.0819, 0.8041, 0.6747], ["H", "2i", 0.1596, 0.6356, 0.6971], ["H", "2i", 0.2043, 0.9812, 0.8052], ["H", "2i", 0.213, 0.7035, 0.799], ["H", "2i", 0.2857, 0.0592, 0.3836], ["H", "2i", 0.35, 0.4582, 0.1865], ["H", "2i", 0.4152, 0.3988, 0.067], ["H", "2i", 0.4319, 0.3728, 0.5021], ["H", "2i", 0.4419, 0.8418, 0.5486], ["H", "2i", 0.4457, 0.2907, 0.2157], ["H", "2i", 0.4591, 0.381, 0.7157], ["In", "2i", 0.1086, 0.3355, 0.1417], ["C", "2i", 0.0129, 0.6887, 0.3753], ["C", "2i", 0.0218, 0.6164, 0.2822], ["C", "2i", 0.0541, 0.3072, 0.85], ["C", "2i", 0.0727, 0.1592, 0.6569], ["C", "2i", 0.1177, 0.7079, 0.7411], ["C", "2i", 0.1404, 0.15, 0.8829], ["C", "2i", 0.1476, 0.0812, 0.7836], ["C", "2i", 0.2241, 0.0527, 0.0153], ["C", "2i", 0.3149, 0.9695, 0.2334], ["C", "2i", 0.3339, 0.9734, 0.3628], ["C", "2i", 0.3653, 0.3765, 0.1545], ["C", "2i", 0.3915, 0.8347, 0.2058], ["C", "2i", 0.4289, 0.8424, 0.4611], ["C", "2i", 0.4896, 0.7048, 0.3044], ["C", "2i", 0.4946, 0.2889, 0.5698], ["O", "2i", 0.0382, 0.3876, 0.9335], ["S", "2i", 0.3431, 0.8626, 0.0393]]}}, "measured": ["Measured at 298 K: a = 7.703 Å, b = 10.000 Å, c = 10.532 Å, α = 70.73°, β = 87.14° and γ = 74.28° (Pal et al., Organometallics, 2013; COD 4079815). The relaxed volume is 9.8% smaller. In the measured cell, the relaxed fractional coordinates put every atom but H within 0.20 Å of its measured place, and every H within 0.46 Å. A measured place of H is often rough, above all where it was found with X-rays, which hardly see H and put it too near the atom that it is bonded to."], "notes_on_the_results": {"notes": ["DFT reaches this structure both by itself and after a learned potential has taken the relaxation's first steps. No distortion of lower symmetry was looked for, except any that an order of spins or orbitals brings, so the crystal may be unstable against one.", "Its volume ends 10% smaller and its cell's b ends 6% shorter than in the measured structure from which it began. The calculation leaves out thermal and zero-point expansion.", "Through its 1 N and 2 O, In shares an edge with 1 In. That count leaves out C and S.", "The strongest bonds, judged by their lengths, form separate In₂C₃₀O₂N₂H₂₈S₂ groups, and the shortest contact between those is H–H at 2.18 Å. Between atoms other than H it is C–C at 3.44 Å.", "No moments survive from a start with parallel spins.", "The band gap is indirect, from the zone-boundary point k = (0.5, 0.5, 0.5) to the zone-boundary point k = (0.5, 0.5, 0). The least direct gap lies at the zone-boundary point k = (0.5, 0.5, 0.5). Here k is in the reciprocal axes of the conventional cell."]}, "run_times": {"relaxation_and_ground_state": ["The learned potential PET-MAD, first guess at the structure, which DFT may not use (66 atoms): 24 s on 4 vCPUs (Intel Xeon).", "r²SCAN+rVV10 single point, 2 runs (66 atoms, 18 k-points, spin-polarised): 16 to 24 s each on 16 vCPUs.", "r²SCAN+rVV10 relaxation, 4 runs (66 atoms): from 5 s (12 k-points, 2 steps) to 44 s (18 k-points, 14 steps) on 16 vCPUs, summing to 77 s.", "r²SCAN+rVV10 single point with band energies, 3 runs (66 atoms, 18 k-points): from 13 s (bands at 15 k-points) to 27 s (bands at 66 k-points) on 16 vCPUs (Intel Xeon), summing to 64 s.", "Together these used 50 vCPU-minutes."]}}